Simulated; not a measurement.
{"formula": "Ba2YGaTe5", "space_group": "Cmc2_1", "property": "point defect", "of": {"defect": "Mg on Ga's site"}, "method": {"name": "HSE06 supercell at one k-point, with the atoms held where r²SCAN+rVV10 left them after a search in PBEsol, and corrected for its size", "program": "VASP 6.6.1, with our DFT code for the band gap and the permittivities, and pydefect 0.10.1 for the correction", "known_error": "Only two deep acceptors' levels were checked, which were 0.06 and 0.13 eV deeper than measured."}, "notes": ["Charges from +1 to −1 were calculated, in a supercell of 54 atoms whose images lie 12.1 Å apart. There, at one mean-value k-point, away from Γ, VASP relaxed ten defect structures with PBEsol, and then, with r²SCAN+rVV10, the best at each charge that the defect held. A relaxation stops, often at its first step in the second functional, once it is predicted to gain under 4 meV more in the first or 8 meV in the second, and that gain is counted. One that runs out of steps may have up to 50 meV left. The size correction (after Kumagai and Oba) uses a static permittivity of 13.4 to 14.4 by axis.", "This Mg has no valence electron left to give once the defect's charge is −1, so at +1 the further holes are on the host's atoms. Only the nearest neighbours are listed, so longer bonds may be left out.", "The remaining notes are on the crystal's structure and ground state.", "Without spin–orbit coupling, a narrow gap in r²SCAN+rVV10 of a compound of Sb, Te, Hg or Tl can be too wide as well as too narrow.", "With spin–orbit coupling a gap in r²SCAN+rVV10 is usually too narrow, so it needn't be nearer the real one than the gap without."], "values": {"host_band_gap_eV": 1.08, "stable_charges": [1, -1], "further_charges_may_be_stable": true, "transition_levels": [{"charges": "+1/-1", "above_valence_band_eV": 0.14, "below_conduction_band_eV": 0.94}]}, "structure": {"cell": {"a": 4.467, "b": 20.16, "c": 14.149}, "sites": [["Ba", "4a", 0, 0.1215, 0], ["Ba", "4a", 0, 0.1268, 0.3612], ["Y", "4a", 0, 0.204, 0.6625], ["Ga", "4a", 0, 0.4405, 0.2609], ["Te", "4a", 0, 0.0439, 0.653], ["Te", "4a", 0, 0.2969, 0.0175], ["Te", "4a", 0, 0.3126, 0.3168], ["Te", "4a", 0, 0.3518, 0.6795], ["Te", "4a", 0, 0.4984, 0.9207]], "relaxed_in": "r²SCAN+rVV10", "starting_structure": "a measured one from the Crystallography Open Database"}, "ground_state": {"method": "r²SCAN+rVV10", "program": "our DFT code", "energy_above_hull_meV_per_atom": 0, "magnetic_order": "none"}, "notes_on_the_results": {"notes": ["VASP then ran HSE06 on three of the defect's structures and on the perfect cell, with the atoms held. Those are the states that were stable in r²SCAN or might become so, and the hybrid hasn't tested any other charge. The valence-band top is the perfect cell's highest level, moved by r²SCAN's step from its k-point to the true top, and the gap of 1.1 eV is HSE06's by our DFT code. These values leave out spin–orbit coupling, which narrows the ground state's gap by 0.23 eV.", "As the Fermi level rises through the gap, the defect's charge goes from +1 to −1. (+1/−1) lies 0.14 eV above the valence-band top and 0.94 eV below the conduction-band bottom. It takes more than one electron at once, but there the charge 0 lies 0.10 eV higher by a hydrogen-like estimate, so near that a negative U isn't shown.", "Counting from the valence-band top, the study from r²SCAN+rVV10's energies, in the same gap, has (+1/−1) at 0.07 eV.", "At a charge of −1, it has 4 Te at 2.72 to 2.86 Å, where Ga had 4 Te at 2.58 to 2.72 Å. At a charge of +1, it has 4 Te at 2.79 to 2.88 Å, where Ga had 4 Te at 2.58 to 2.72 Å (of which 1 Te is now 3.66 Å away), and lies 1.5 Å off the site, and two Te have formed a bond of 2.84 Å."]}, "run_times": {"this_property": ["Our DFT code, r²SCAN single point (18 atoms, 20 k-points): 29 s on 4 vCPUs (AMD EPYC).", "Our DFT code, r²SCAN single point (18 atoms, 81 k-points): 22 s on 16 vCPUs (AMD EPYC).", "Our DFT code, r²SCAN single point with band energies, 2 runs (18 atoms, 40 k-points): 23 s (bands at 16 k-points) and 54 s (bands at 66 k-points) on 16 vCPUs (AMD EPYC).", "Our DFT code, r²SCAN single point with band energies (18 atoms, 40 k-points, bands at 4 k-points): 37 s on 4 vCPUs (AMD EPYC 9R45).", "Our DFT code, HSE06 single point with band energies (18 atoms, 24 k-points, bands at 1 k-point): 4.0 min on 32 vCPUs (AMD EPYC).", "Our DFT code, r²SCAN DFPT Γ-point phonons, permittivity and Born charges with their ground state (18 atoms, 81 k-points, further k-points of its own for the field's response): 16 s on one H100 GPU.", "pydefect, finite-size charge corrections, 15 runs: 3 to 4 s each on 4 vCPUs (AMD EPYC), summing to 46 s.", "Its runs, timed or not, include those on the perfect crystal, and the semilocal search for the defect's structures."]}}